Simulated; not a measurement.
{"formula": "TiPd8", "space_group": "I4/mmm", "property": "optical response and colour of a metal", "method": {"name": "r²SCAN", "program": "dft", "known_error": "In our tests on 21 metals, its reflectance near 633 nm missed the measured one by 4 percentage points in the median, but by 19 to 28 in copper, TiN and AuAl₂, and in an earlier test by 38 in VN."}, "notes": ["The spectrum is that of independent particles, without local fields or spin–orbit coupling. The free electrons' damping isn't calculated, but taken as 0.1 eV. The transitions between bands are smeared by 0.1 eV, and their lifetimes, which would smooth peaks and dips, are left out.", "A reflectance is a flat surface's at normal incidence, and the colour is that of its mirror reflection in daylight. They and ε are means over polarisations. The film is free-standing and has that mean ε, and the sunlight is AM1.5G. The sphere is far smaller than the wavelength, and a value for a range is a mean over photon energy. The dip is the lowest clear local minimum from 390 to 750 nm, and its place is only rough.", "The lowest plasmon is taken as the first energy at which ε₁ rises through zero with an ε₂ under 2, or under 5 if that zero is sharp. The strongest peak of energy loss can lie far higher. Over 8 eV ε₁ often grazes zero, so the plasmon can be many eV wide, and another zero could have counted. Its energy hasn't been tested against measurement."], "structure": {"cell": {"a": 8.285, "c": 3.889}, "sites": [["Ti", "2a", 0, 0, 0], ["Pd", "8h", 0.3366, 0.3366, 0], ["Pd", "8i", 0.3294, 0, 0]], "relaxed_in": "r²SCAN", "starting_structure": "a calculated one from the Alexandria database"}, "values": {"unscreened_plasma_energy_of_free_electrons_eV": 5.02, "least_unscreened_plasma_energy_over_polarisations_eV": 4.83, "polarisation_of_plasmon_and_onset": "none, as they are those of the mean ε", "lowest_plasmon_eV": 8.43, "interband_onset_eV": null, "reflectance_percent": {"450 nm": 68, "550 nm": 65, "633 nm": 65, "650 nm": 66}, "permittivity_at_633_nm": {"ε1": -8.7, "ε2": 30}, "dip_in_reflectance": {"wavelength_nm": 580, "reflectance_percent": 64}, "interband_ε2": {"0.5 eV": 72, "0.75 eV": 54, "1 eV": 42, "1.25 eV": 38, "1.5 eV": 38, "2 eV": 29, "3 eV": 16, "5 eV": 5.0}, "plasmonic_quality_−ε1/ε2_at_633_nm": 0.29, "colour_CIELAB": {"L*": 85, "a*": 0, "b*": -2, "C*": 2}, "sunlight_absorbed_by_an_opaque_piece_percent": 31, "daylight_through_a_10_nm_film_percent": 14, "width_of_hyperbolic_range_eV": 0.0, "absorption_of_a_small_sphere_in_water_um2_per_um3": {"400 to 700 nm": 10, "700 to 1350 nm": 3.6}, "mean_interband_ε2_from_800_to_2500_nm": 46}, "ground_state": {"method": "r²SCAN", "program": "dft", "energy_above_hull_meV_per_atom": 0, "magnetic_order": "none"}, "notes_on_the_results": {"notes": ["The free electrons' plasma energy is 5.02 eV (5.1 across c and 4.8 along c). With the transitions between bands, the lowest plasmon lies at 8.43 eV, where the mean ε₁ rises through zero and ε₂, with the free electrons' part, is 1.5.", "The mean ε₂ of the transitions between bands is already over 1 at 0.3 eV, the lowest energy that is looked at, so no onset is given. A clear window, in which it stays under 1 just above the plasmon, is looked for only where the plasmon lies under 5 eV.", "The absorption of a small sphere of it in water has no strong, clear peak between 0.5 and 5 eV, but rises to 106 μm² per μm³ by 5 eV. The sphere's plasmon needs ε₁ near −3.5 and a small ε₂."]}, "run_times": {"this_property": ["r²SCAN single point with independent-particle optics (9 atoms, 648 k-points, 87 empty bands): 21 min on 4 vCPUs (AMD EPYC)."]}}